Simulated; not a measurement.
{"material": "Fm-3m Cu(111) on I4/mmm In(101)", "family": "joints between two conductors", "design": {"substrate": "In", "film": "Cu", "fit": 1}, "method": "One abrupt interface between two stoichiometric slabs in vacuum, at 0 K, with the film strained to the substrate. Indices are on the axes of each space group's standard setting. Each crystal was relaxed beforehand in r²SCAN+rVV10 in VASP. The learned potential PET-MAD ranked its faces and endings, and with D3 chose the arrangement, and but for magnetic metals and some other magnets set the film's thinning and inner displacements and each slab's far face, which DFT holds as they are. r²SCAN+rVV10 in our DFT code (PAW, 480 eV, dipole correction) relaxed up to 6 Å on each side of the interface, and the same atoms of each slab alone, for up to three pairs of endings. The values are those of the pair with the highest work of separation less the cost of its two cuts, which is the potential's less what the bare slabs gain in DFT.", "check_against_measurements": {"summary": "The works were compared with published values for 30 pairs. The 6 pairs of solid elements, whose values rest on estimated surface energies, were 0.27 J/m² off (root mean square), but the 24 of a metal on a carbide, nitride or boride, mostly measured as liquid drops and then raised by 28% (the median by which the solid metals' calculated surface energies exceed their liquids' measured surface tensions), were 1.3 J/m² too high on average, and their differences hardly beat predicting none (1.15 against 1.26 J/m²). The work functions of 41 faces, nearly all of elements, were 0.31 eV off, and 0.11 eV too low on average. Works between other compounds, and the distance, are unchecked. About a fifth of the library was added after this comparison: most of its magnets, ordered alloys and semimetals, every crystal of over 24 atoms, and those with Pr, Nd or a noble gas.", "properties": {"work of separation": {"bar": "missed, with an error in a change of 1.18 J/m², against a bar of 0.45 and 1.44 for predicting no change", "least_change_taken_as_resolved": "1.45 J/m²"}, "contact potential": {"bar": "missed, with an error in a change of 0.41 eV, against a bar of 0.30 and 0.82 for predicting no change", "least_change_taken_as_resolved": "0.45 eV"}}}, "warnings": ["Nothing tests how far the two crystals would react in time, or whether this interface could be grown. Other faces, endings or oxygen contents can give very different values."], "caution": "Some of these results are doubtful; see the notes after them.", "substrate": {"formula": "In", "space_group": "I4/mmm", "face": "(101)", "cells_in_the_ending": 1, "outer_planes_before_relaxing": "In, In at 2.7 Å", "bare_work_function_eV": 3.99}, "film": {"formula": "Cu", "space_group": "Fm-3m", "face": "(111)", "cells_in_the_ending": 1, "outer_planes_before_relaxing": "Cu, Cu at 2.1 Å", "note": "The lattice lengths are the unstrained crystal's, and the bare levels the strained film's.", "bare_work_function_eV": 4.94}, "fit": "7 cells of Cu(111) on 4 of In(101), with [12-3] along [010], in 38.1 Å² and 62 atoms; the film is strained by −0.3% and −0.9% in the plane and +0.4% along its normal", "values": {"work_of_separation_J_per_m2": 2.06, "shortest_distance_across_A": 2.57, "contact_potential_eV": 0.96}, "standard_errors": {}, "definitions": {"work_of_separation_J_per_m2": "The energy to part the interface into two relaxed slabs, with the film still strained.", "shortest_distance_across_A": "The shortest distance between an atom of the substrate and one of the film.", "contact_potential_eV": "The film's work function less the substrate's, on the bare faces that join."}, "search": ["the learned potential PET-MAD, with D3's dispersion, relaxed 32 placings, and has a work of separation of 2.17 J/m² for this one"], "other_endings": [], "bonding": "shortest distance across 2.57 Å (Cu–In, the film's atom first); contacts within 1.17 times their covalent radii and 0.7 Å of both atoms' shortest: Cu–In 31.5 per nm² at 2.57–2.93 Å", "structure": {"cell_A": [[6.614, 0.0, 0.0], [3.307, 5.764, 0.0], [0.0, 0.0, 38.4]], "symbols": "In In In In In In In In In In In In In In In In In In In In Cu Cu Cu Cu Cu Cu Cu Cu Cu Cu Cu Cu Cu Cu Cu Cu Cu Cu Cu Cu Cu Cu Cu Cu Cu Cu Cu Cu Cu Cu Cu Cu Cu Cu Cu Cu Cu Cu Cu Cu Cu Cu", "substrate_atoms": 20, "positions_from_the_learned_potential_A": [[1.65, 1.05, 7.65], [3.31, 0.06, 10.35], [3.31, 1.97, 12.99], [1.66, 1.0, 15.67], [3.41, 5.58, 18.21], [3.31, 3.93, 7.65], [4.96, 2.95, 10.35], [4.96, 4.85, 12.99], [3.28, 3.82, 15.62], [8.08, 2.91, 18.21], [4.96, 1.05, 7.65], [6.61, 0.06, 10.35], [6.61, 1.97, 12.99], [5.04, 1.01, 15.63], [3.47, 0.17, 18.21], [6.61, 3.93, 7.65], [8.27, 2.95, 10.35], [8.27, 4.85, 12.99], [6.59, 3.95, 15.63], [4.98, 2.89, 18.21], [5.05, 2.9, 30.75], [5.52, 4.27, 28.72], [6.46, 3.16, 26.67], [5.04, 2.88, 24.64], [5.5, 4.24, 22.59], [6.44, 3.16, 20.5], [4.58, 5.37, 30.75], [1.74, 0.97, 28.72], [5.99, 5.63, 26.67], [4.56, 5.35, 24.63], [1.72, 0.96, 22.62], [5.94, 5.61, 20.61], [2.69, 3.72, 30.75], [3.16, 5.09, 28.72], [4.1, 3.98, 26.67], [2.67, 3.7, 24.62], [3.13, 5.06, 22.57], [4.07, 3.99, 20.51], [5.52, 0.43, 30.75], [5.99, 1.8, 28.72], [6.94, 0.69, 26.67], [5.51, 0.41, 24.62], [5.97, 1.79, 22.59], [6.92, 0.71, 20.6], [6.94, 4.54, 30.75], [4.1, 0.15, 28.72], [8.35, 4.81, 26.67], [6.93, 4.53, 24.62], [4.11, 0.13, 22.56], [8.33, 4.8, 20.39], [3.16, 1.25, 30.75], [3.63, 2.62, 28.72], [4.57, 1.51, 26.67], [3.16, 1.23, 24.63], [3.62, 2.6, 22.59], [4.55, 1.5, 20.5], [7.41, 2.07, 30.75], [7.88, 3.44, 28.72], [2.21, 2.34, 26.67], [7.4, 2.07, 24.63], [7.86, 3.44, 22.56], [2.21, 2.31, 20.59]], "relaxed_positions_A": [[1.65, 1.05, 7.65], [3.31, 0.06, 10.35], [3.31, 1.97, 12.99], [1.65, 0.98, 15.71], [3.4, 5.57, 18.26], [3.31, 3.93, 7.65], [4.96, 2.95, 10.35], [4.96, 4.85, 12.99], [3.23, 3.79, 15.66], [8.06, 2.91, 18.26], [4.96, 1.05, 7.65], [6.61, 0.06, 10.35], [6.61, 1.97, 12.99], [5.04, 1.0, 15.66], [3.45, 0.17, 18.26], [6.61, 3.93, 7.65], [8.27, 2.95, 10.35], [8.27, 4.85, 12.99], [6.55, 3.95, 15.67], [4.95, 2.89, 18.26], [5.05, 2.9, 30.86], [5.51, 4.27, 28.82], [6.46, 3.16, 26.78], [5.03, 2.88, 24.73], [5.48, 4.24, 22.67], [6.43, 3.16, 20.57], [4.57, 5.37, 30.86], [1.74, 0.97, 28.82], [5.99, 5.63, 26.78], [4.56, 5.34, 24.72], [1.71, 0.96, 22.7], [5.92, 5.61, 20.67], [2.68, 3.72, 30.86], [3.15, 5.09, 28.82], [4.1, 3.98, 26.78], [2.67, 3.7, 24.71], [3.12, 5.06, 22.64], [4.05, 3.99, 20.58], [5.52, 0.43, 30.86], [5.99, 1.8, 28.82], [6.93, 0.69, 26.78], [5.51, 0.41, 24.71], [5.96, 1.79, 22.67], [6.9, 0.71, 20.67], [6.94, 4.54, 30.86], [4.1, 0.15, 28.82], [8.35, 4.81, 26.78], [6.92, 4.53, 24.71], [4.09, 0.13, 22.64], [8.31, 4.8, 20.47], [3.16, 1.25, 30.86], [3.63, 2.62, 28.82], [4.57, 1.51, 26.78], [3.15, 1.23, 24.72], [3.61, 2.6, 22.66], [4.53, 1.5, 20.57], [7.41, 2.07, 30.86], [7.88, 3.44, 28.82], [2.21, 2.34, 26.78], [7.4, 2.06, 24.72], [7.84, 3.44, 22.63], [2.19, 2.31, 20.66]], "largest_force_eV_per_A": 0.02}, "notes_on_the_results": {"warnings": ["The calculated cell of In differs in shape from its measured one by over 5%, so the fit and the strains may not be the real crystal's."]}, "run_times": ["structure search with the learned potential PET-MAD and D3 (62 atoms): 105 s on 16 vCPUs (AMD EPYC).", "r²SCAN+rVV10 relaxation of a slab in our DFT code, 3 runs (20 to 62 atoms): 52 to 162 s each on 16 vCPUs (AMD EPYC, Intel Xeon).", "r²SCAN+rVV10 single point of a slab in our DFT code, 3 runs (20 to 62 atoms): 19 to 105 s each on 16 vCPUs (AMD EPYC)."]}